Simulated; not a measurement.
{"formula": "SrIrAl2", "space_group": "R3m", "property": "relaxed structure and formation energy", "method": {"name": "r²SCAN", "program": "dft", "known_error": "On alloys and other crystals with few anions or none in our tests, it missed measured formation enthalpies by 0.05 eV per atom and volumes by 1.5% on average. Its competing phases and elements may have used any of our builds. Put on one zero, their energies agreed within 0.13 meV per atom in nine of ten, but about one magnetic run in fifty ended in another state."}, "notes": ["A learned potential took the relaxation's first steps, and DFT finished it. No distortion of lower symmetry was looked for, except any that an order of spins or orbitals brings, so the crystal may be unstable against one.", "The values with spin–orbit coupling rest on a further run, with no atom moved. All the others leave it out.", "The hull is built from a list of measured and predicted phases of these elements, in the same method. Most of those were relaxed by a learned potential and then loosely by DFT, which in a few left the potential's cell as it was.", "In our tests the cohesive energies of 22 transition metals missed by 0.4 eV per atom on average, and a compound carries its elements' errors in proportion.", "The states at the Fermi level are averaged over about 0.1 eV.", "A label such as Al1 counts that element's sites, in the structure's order.", "The formation energy is relative to fcc Sr (ferromagnetic in r²SCAN, unlike the real metal; the moments lower that metal by about 8 meV per Sr atom), fcc Ir and fcc Al."], "values": {"formation_energy_eV_per_atom": -0.675, "energy_above_hull_meV_per_atom": 46, "cohesive_energy_eV_per_atom": 4.7, "band_gap_eV": 0.0, "states_at_fermi_level_per_eV_per_atom": 0.38, "unenhanced_sommerfeld_coefficient_mJ_per_K2_per_mol_of_atoms": 0.89, "density_g_per_cm3": 5.96, "volume_Å3_per_atom": 23.24, "magnetic_order": "none", "formation_energy_with_spin_orbit_eV_per_atom": -0.666, "band_gap_with_spin_orbit_eV": 0.0, "states_at_fermi_level_with_spin_orbit_per_eV_per_atom": 0.39, "dimensions_of_bonding": 3, "is_polar": true, "nearest_neighbours_Å": {"Ir–Al": 2.51, "Sr–Ir": 3.13}, "neighbours": {"Sr": "4 Ir (1 at 3.13 and 3 at 3.59 Å) and 7 Al (1 at 3.22, 3 at 3.47 and 3 at 3.53 Å)", "Ir": "6 Al (3 at 2.51 and 3 at 2.59 Å) and 4 Sr (1 at 3.13 and 3 at 3.59 Å)", "Al1": "3 Ir at 2.51 Å, 3 Al at 2.63 Å and 3 Sr at 3.47 Å", "Al2": "3 Ir at 2.59 Å, 3 Al at 2.63 Å and 4 Sr (1 at 3.22 and 3 at 3.53 Å)"}, "lowest_mixture_of_other_formulas": [{"formula": "SrIr2Al3", "space_group": "Cmcm", "share_of_atoms": 0.5, "formation_energy_eV_per_atom": -0.823, "structure_is_from": "Alexandria"}, {"formula": "Sr2Ir3Al9", "space_group": "Cmcm", "share_of_atoms": 0.389, "formation_energy_eV_per_atom": -0.737, "structure_is_by_analogy": true}, {"formula": "Sr", "share_of_atoms": 0.111}], "energy_above_that_mixture_meV_per_atom": 23}, "structure": {"cell": {"a": 4.338, "c": 17.111}, "sites": [["Sr", "3a", 0, 0, 0], ["Ir", "3a", 0, 0, 0.1829], ["Al", "3a", 0, 0, 0.5265], ["Al", "3a", 0, 0, 0.8119]], "relaxed_in": "r²SCAN", "before_relaxation": {"source": "a calculated one from the Alexandria database", "space_group": "R3m", "cell": {"a": 4.341, "c": 17.207}, "sites": [["Sr", "3a", 0, 0, 0], ["Ir", "3a", 0, 0, 0.1834], ["Al", "3a", 0, 0, 0.5302], ["Al", "3a", 0, 0, 0.808]]}}, "notes_on_the_results": {"notes": ["The crystal lies 46 meV per atom above another structure of this formula, one built by analogy with a form of SrIrIn₂, in space group Cmcm. That structure has a formation energy of −0.721 eV per atom and 22.2 Å³ per atom, and is listed with 8 atoms in its primitive cell. On its own mesh of k-points, that structure's gap is zero in r²SCAN.", "No lower state came from starting with parallel or opposed spins."]}, "run_times": {"relaxation_and_ground_state": ["The learned potential PET-MAD, first guess at the structure, which DFT may not use (4 atoms): 14 s on 4 vCPUs (Intel Xeon).", "r²SCAN single point, 9 runs: from 3 s (4 atoms, 320 k-points, light settings) to 13 s (4 atoms, 108 k-points, spin-polarised) on 4 vCPUs, summing to 69 s.", "r²SCAN relaxation (4 atoms, 500 k-points, 5 steps): 18 s on 4 vCPUs (Intel Xeon).", "r²SCAN relaxation (4 atoms, 2,560 k-points, 5 steps): 14 s on 16 vCPUs (Intel Xeon).", "r²SCAN single point with band energies (4 atoms, 675 k-points, bands at 264 k-points): 9 s on 4 vCPUs (AMD EPYC).", "r²SCAN single point with density of states (4 atoms, 1,568 k-points): 30 s on 4 vCPUs (Intel Xeon).", "r²SCAN+SOC single point with density of states (4 atoms, 1,568 k-points): 19 s on 16 vCPUs (Intel Xeon).", "Together these used 18 vCPU-minutes."]}}